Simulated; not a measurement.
{"formula": "NiP2", "space_group": "C2/c", "property": "the band gap as a Kohn–Sham gap plus an explicit derivative discontinuity", "method": {"name": "the GLLB-SC potential, starting from the crystal as relaxed in r²SCAN", "program": "GPAW 26.7.0", "run_in": "GLLB-SC", "in_general": "Kuisma and colleagues' potential (2010) models exact exchange, and jumps when an electron is added. It runs self-consistently on the ground state's structure, in any antiferromagnetic order, without spin–orbit coupling. Against measured gaps (Tran and Blaha's list, 2017), at measured cells, ours err by 0.35 eV without bias for 29 common s–p semiconductors. They average 0.8 eV too high for 19 wide-gap insulators, and 0.9 too low for four copper(I) compounds. GPAW gives the levels and the discontinuity, and our own scripts find the band edges. Any check in JDFTx uses pseudopotentials from an atomic solver of our own, since it can't read GPAW's files."}, "values": {"band_gap_in_GLLB-SC_in_eV": 0.89, "excess_of_the_least_direct_gap_over_the_band_gap_in_GLLB-SC_in_eV": 0.31}, "structure": {"cell": {"a": 6.472, "b": 5.574, "c": 5.596, "beta": 119.16}, "sites": [["Ni", "4c", 0.25, 0.25, 0], ["P", "8f", 0.1953, 0.115, 0.3332]], "relaxed_in": "r²SCAN", "starting_structure": "a measured one from the Crystallography Open Database"}, "notes_on_the_results": {"notes": ["Band gap in GLLB-SC, by GPAW, on the structure that r²SCAN gave: 0.89 eV, indirect, from the zone-boundary point k = (0.5, 0.5, −0.5) to a point near k = (0.49, 0, −0.61). The least direct gap is 1.19 eV, at a point near k = (0.49, 0, −0.61). Here k is in the reciprocal axes of the conventional cell.", "The Kohn–Sham levels lie 0.60 eV apart, and the derivative discontinuity raises the empty ones by 0.29 eV.", "Band gap in r²SCAN itself, by our DFT code in the ground state: 0.49 eV, indirect, from a point near k = (0.45, 0.22, −0.44) to a point near k = (0.5, 0, −0.62)."]}, "run_times": {"this_calculation": ["GPAW, GLLB-SC ground state and band-edge search (6 atoms, 216 k-points): 1.9 min on 16 vCPUs (AMD EPYC)."]}}